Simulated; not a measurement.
{"formula": "CsYPtTe3", "space_group": "P2_1/m", "property": "orbital make-up of the electronic states", "method": {"name": "r²SCAN+rVV10, with Löwdin's projections of the states", "program": "our DFT code", "known_error": "In our tests on 61 crystals, our DFT code and VASP agreed within 0.05 eV on a centre and 1 point on a share nine times in ten, but another choice of orbitals often changes a share by 10 to 60% of itself, and typically moves a centre by 0.1 eV, or by 0.3 for an early metal's d and 0.7 for a metal's p."}, "notes": ["Our DFT code projects the states on free atoms' orbitals, made orthogonal by Löwdin's method, and our own script averages over energy, so counts and shares are approximate.", "A shell's centre is the mean energy of the middle 80% of its filled states, over all its element's atoms, and its marks are the means around their 10% and 90% points. Its count includes its share of the bonds, so a formally empty shell has one too.", "Energies are from the Fermi level, and states are counted down to −12 eV, or −17 for Cs 5p, Y 4d, Te 5s and Te 5p. A shell may have gaps between its marks, so its centre is a mean and needn't be a level. Weight in a distant band can pull a mark far out, and the centre too.", "Densities of states are of both spins, and are converged to about 5%, except beside narrow peaks and in dips. Those at the Fermi level are averaged over about 0.1 eV, so beside a steep edge they take in its tail.", "The empty d shell of Cs isn't projected on, though those of Ca, Sr and Ba are. So the other atoms' figures take in part of that weight, and can read up to about a fifth higher than they would beside one of those three.", "The rest of the states lies in shells that aren't named, such as most elements' outer s, or in no orbital, as between the atoms. Most metals' empty p shells aren't projected on, so their neighbours' counts and shares take in part of that weight.", "The d shell of Y is wide enough to take in part of the neighbours' states, so its weight in the filled states and at the Fermi level can be too high.", "These states are calculated without spin–orbit coupling, which would split Cs 5p, Pt 5d and Te 5p."], "caution": "The crystal's structure or ground state is in some doubt; see the notes after the results.", "structure": {"cell": {"a": 9.537, "b": 4.603, "c": 10.45, "beta": 115.49}, "sites": [["Cs", "2e", 0.0338, 0.25, 0.2913], ["Y", "2e", 0.4286, 0.25, 0.1331], ["Pt", "2e", 0.4971, 0.25, 0.6544], ["Te", "2e", 0.3232, 0.25, 0.805], ["Te", "2e", 0.6315, 0.25, 0.4801], ["Te", "2e", 0.7879, 0.25, 0.8905]], "relaxed_in": "r²SCAN+rVV10", "starting_structure": "a calculated one from the Open Quantum Materials Database"}, "values": {"filled_shells": {"Cs 5p": {"electrons_per_atom": 6.0, "centre_eV": -9.63, "lower_mark_eV": -9.8, "upper_mark_eV": -9.5}, "Y 4d": {"electrons_per_atom": 2.0, "centre_eV": null, "lower_mark_eV": null, "upper_mark_eV": -1.3}, "Pt 5d": {"electrons_per_atom": 8.9, "centre_eV": -4.0, "lower_mark_eV": -5.6, "upper_mark_eV": -1.9}, "Te 5s": {"electrons_per_atom": 1.8, "centre_eV": -11.74, "lower_mark_eV": -12.8, "upper_mark_eV": -8.6}, "Te 5p": {"electrons_per_atom": 4.5, "centre_eV": -3.16, "lower_mark_eV": -5.7, "upper_mark_eV": -1.4}}, "states_at_the_fermi_level_per_eV_per_atom": 0.041, "mean_states_per_eV_per_atom_in_ranges_from_the_fermi_level": {"−1.5 to 0 eV": 0.25, "−0.3 to 0 eV": 0.045, "0 to 0.3 eV": 0.2, "0 to 1.5 eV": 0.39}, "shares_at_the_fermi_level_percent": {"Te 5p": 52, "Pt 5d": 29, "Te 5s": 6, "Y 4d": 5, "the rest": 8}, "states_at_the_fermi_level_per_eV_per_atom_of_its_element": {"Y 4d": 0.012, "Pt 5d": 0.073, "Te 5s": 0.005, "Te 5p": 0.043}}, "ground_state": {"method": "r²SCAN+rVV10", "program": "our DFT code", "energy_above_hull_meV_per_atom": 83, "magnetic_order": "none"}, "notes_on_the_results": {"notes": ["Part of Y 4d lies far down, among the s bands, which pull its lower mark down to −9.6 eV, and can pull its centre too, which comes out at −3.39 eV, so neither is given as a value.", "Within 1.5 eV of the Fermi level the density of states, per eV and atom and averaged over about 0.1 eV, is highest (0.75) at +1.30 eV. Within 1.5 eV of the Fermi level it is lowest (0.028) at −0.05 eV.", "The remaining notes are on the crystal's structure and ground state.", "The ground state's bands, in r²SCAN+rVV10, touch or overlap only slightly, and that functional can close a real gap."]}, "run_times": {"this_property": ["Our DFT code, r²SCAN+rVV10 single point with density of states (12 atoms, 128 k-points, 784-point k-mesh for the density of states): 88 s on 16 vCPUs (Intel Xeon)."]}}